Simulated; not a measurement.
{"formula": "V4CrCo", "space_group": "P4/mmm", "property": "magnetocrystalline anisotropy and orbital moments", "method": {"name": "r²SCAN with spin–orbit coupling, in the projected form, by second variation, summed by tetrahedra", "program": "dft", "known_error": "On 20 ferromagnetic metals in our tests, given their measured structures and orders, it had the measured easy direction for 16 and the anisotropy constant within a factor of two for 10, but another order can reverse its sign. r²SCAN has no unique form for spins that can tilt. On 60 random magnets with small cells, in the DFT code but with smearing, older PAW data and coarser k-meshes, the spin–orbit part in its multicollinear form, which we trust less, differed from the projected form's by a median of 21%, and had the other sign for 6. In the projected form, second variation came within 10% of self-consistent runs for 56 of the 58 of those that had both."}, "notes": ["The anisotropy is for 0 K, and includes the dipolar energy. We haven't tested the orbital moments against measurements.", "The remaining notes are on the crystal's structure and ground state.", "r²SCAN puts the magnetic metals Cr, Fe and Co too low in energy beside many of their compounds, so one that has been made can seem unstable, most of all where that element is among its competing phases.", "r²SCAN can give a metal moments that are too large, or that the real one lacks, and can choose the wrong order."], "structure": {"cell": {"a": 2.911, "c": 8.888}, "sites": [["V", "2g", 0, 0, 0.3367], ["V", "2h", 0.5, 0.5, 0.1624], ["Cr", "1a", 0, 0, 0], ["Co", "1d", 0.5, 0.5, 0.5]], "relaxed_in": "r²SCAN", "starting_structure": "a calculated one from the Alexandria database"}, "values": {"anisotropy_constant_MJ_per_m3": 0.044, "anisotropy_energy_meV_per_magnetic_atom": 0.0052, "easy_axis": "c", "direction_is_clear_of_the_k_point_error": true, "spin_magnetisation_T": 0.11, "orbital_moments_μB": {"spins along c": {"V1": -0.008, "V2": -0.015, "Cr": -0.003, "Co": 0.046}, "spins along a": {"V1": -0.008, "V2": -0.012, "Cr": -0.005, "Co": 0.048}}}, "ground_state": {"method": "r²SCAN", "program": "dft", "energy_above_hull_meV_per_atom": 50, "magnetic_order": "ferrimagnetic"}, "notes_on_the_results": {"notes": ["In the calculated order, spins are opposed in all of the Cr–V2 pairs at 2.51 Å and in none of the V2–V2 pairs at 2.89 Å. An element's sites are numbered as they come in the structure. The real crystal's pattern can be another.", "Spin–orbit coupling is added to the collinear state by second variation. In r²SCAN the spin moments within atomic spheres are V1 −0.04, V2 −0.69, Cr 1.11, Co 1.46 μB. The magnetic atoms are taken to be those of V2, Cr and Co.", "The easy axis is c. Spins at right angles to it, along a, cost 0.0052 meV per magnetic atom more, so K = 0.044 MJ/m³, to within about 0.006 from the k-points and how they are summed.", "In meV per magnetic atom, the energy along a less that along c is made of +0.0153 from spin–orbit coupling in second variation with smearing, −0.0014 from removing the smearing and −0.0087 from the dipolar fields between the atoms (without a sample's shape). Half the change in each element's spin–orbit energy is V +0.0093, Cr −0.0030, Co +0.0087. That splits what two elements cause together equally between them, and would add up to the first part if second order were exact.", "Orbital moments are means over a site's atoms, projected on orthogonalised (Löwdin) atomic orbitals, in second variation, and positive where parallel to the atom's spin.", "The anisotropy field 2|K|/M would be 0.98 T and the hardness 2.09, but no field, magnetic hardness or energy product is given as a value where μ₀M is under 0.2 T.", "The dipolar part is summed over the spin density of the run without spin–orbit coupling. It leaves out each atom's field on itself, taking an atom to be all the points that lie nearest to it. With touching spheres as the atoms, it would be −0.0085 meV per magnetic atom, in place of −0.0087.", "In its projected form, r²SCAN sees the spin density only along the direction that is being tested, so a tilt of the spins away from that direction has no exchange field.", "The finest k-mesh has 3,888 points. The directions' energies are summed on it by tetrahedra, which have no smearing but converge more slowly with the k-mesh. The density, the spin and orbital moments and the elements' shares have a Gaussian smearing of 0.1 eV. The PAW data and the cutoff, of 561 eV, are the defaults of the DFT code."]}, "run_times": {"this_property": ["r²SCAN single point (6 atoms, 486 k-points, spin-polarised): 10 s on 4 vCPUs (Intel Xeon).", "NumPy and SciPy, dipolar sum over the spin density: 2 s on 4 vCPUs (Intel Xeon).", "r²SCAN single point with force-theorem magnetic anisotropy, continued from the converged state (6 atoms, 486 k-points, 3,888-point k-mesh for the non-self-consistent bands, spin-polarised): 82 s on 4 vCPUs (Intel Xeon).", "Together these used 6.3 vCPU-minutes."]}}